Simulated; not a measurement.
{"formula": "Li4BeH6", "space_group": "Cc", "property": "refractive index and optical absorption", "method": {"name": "r²SCAN by independent particles, moved to HSE06's gap, without excitons, local fields, phonons or spin–orbit coupling", "program": "dft", "known_error": "In our tests on 54 crystals with direct gaps over 1.2 eV, it missed the refractive index measured below the gap by 3% on average, while Abbe numbers were about a quarter too high, and absorption near the edge was often only half the measured."}, "notes": ["Coordinates of k are in the reciprocal axes of the conventional cell.", "The remaining notes are on the crystal's structure and ground state.", "The gap in r²SCAN is typically 20 to 30% too narrow, by our tests."], "structure": {"cell": {"a": 9.112, "b": 5.125, "c": 9.211, "beta": 112.44}, "sites": [["Li", "4a", 0, 0.0921, 0], ["Li", "4a", 0.1278, 0.3075, 0.3455], ["Li", "4a", 0.3072, 0.3757, 0.6847], ["Li", "4a", 0.346, 0.1098, 0.9927], ["Be", "4a", 0.0662, 0.2222, 0.7494], ["H", "4a", 0.1077, 0.4534, 0.6841], ["H", "4a", 0.1295, 0.26, 0.9165], ["H", "4a", 0.1387, 0.0013, 0.2106], ["H", "4a", 0.3207, 0.244, 0.505], ["H", "4a", 0.3978, 0.2944, 0.1836], ["H", "4a", 0.4473, 0.2853, 0.8818]], "relaxed_in": "r²SCAN", "starting_structure": "a calculated one from the Alexandria database"}, "values": {"refractive_index_at_long_wavelengths": 1.71, "electronic_permittivity": 2.91, "refractive_index_at_589_nm": 1.74, "refractive_index_at_589_nm_by_polarisation": {"at 19° from a": 1.73, "at 41° from c": 1.75, "along b": 1.76}, "birefringence_at_long_wavelengths": 0.024, "birefringence_at_589_nm": 0.027, "abbe_number": 27, "onset_of_direct_absorption_at_1_per_μm_eV": 5.96, "onset_above_band_gap_eV": 0.29, "onset_of_direct_absorption_at_10_per_μm_eV": 6.13, "direct_absorption_at_589_nm_per_μm": 0, "efficiency_of_an_ideal_solar_cell_0.5_μm_thick_by_direct_absorption_percent": 0.0}, "ground_state": {"method": "r²SCAN", "program": "dft", "energy_above_hull_meV_per_atom": 20, "magnetic_order": "none"}, "notes_on_the_results": {"notes": ["Every transition is moved up by 0.56 eV, which makes the least direct gap 5.89 eV, as in HSE06. The band gap in HSE06 is 5.67 eV, and without phonons nothing is absorbed between the two.", "The transition across r²SCAN's least direct gap, at a point near k = (0.44, 0.05, −0.23), is weak: its Kane energy 2|p|²/m is 0.10 eV, as a mean over polarisations. The first transition at that point whose mean Kane energy is 1 eV or more lies 0.27 eV higher.", "Some polarisation reaches 1 per μm at 5.93 eV, and at 6.05 eV all of them do, a spread of 0.12 eV. The first polarisation lies along c and the last nearly perpendicular to the bc plane, 84° apart.", "Up to 13 eV, the mean ε₂, smoothed by 0.1 eV, has a peak of 6.3 at 7.0 eV.", "The onsets share the error of HSE06's gap. In our tests on crystals other than halides to which it gave 4 to 6 eV, HSE06 missed 14 measured band gaps by 0.4 eV on average, nearly always too narrow, and 28 edges of absorption by as much, either way."]}, "run_times": {"this_property": ["HSE06 single point with band energies (22 atoms, 24 k-points, bands at 6 k-points): 8 s on 16 vCPUs (AMD EPYC).", "r²SCAN single point with independent-particle optics (22 atoms, 98 k-points, 71 bands, k·p interpolation between the k-points): 46 s on 4 vCPUs (Intel Xeon).", "r²SCAN single point with independent-particle optics (22 atoms, 98 k-points, 1 k-point for the optics, 36 empty bands): 16 s on 4 vCPUs (AMD EPYC).", "Together these used 6.3 vCPU-minutes."]}}